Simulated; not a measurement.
{"formula": "SnF2", "space_group": "P-3m1", "property": "electric field gradients and quadrupole couplings", "method": {"name": "r²SCAN+rVV10", "program": "dft", "known_error": "In our tests on 74 crystals, 83 quadrupole couplings of various elements lay typically 10% from the measured ones, and within 25% four times in five, though small ones can be far off."}, "notes": ["The gradients are for atoms at rest. Vzz is the tensor's principal value of largest size. A site's number counts its element's sites in the structure's order.", "Spin–orbit coupling is left out, which can move the gradients at and beside Sn. In our tests it moved some heavy elements' by next to nothing, and Bi's in Bi₂Se₃ by over half.", "The remaining notes are on the crystal's structure and ground state.", "The gap of a halide in r²SCAN+rVV10 is typically 25 to 35% too narrow, by our tests."], "structure": {"cell": {"a": 6.397, "c": 4.449}, "sites": [["Sn", "1a", 0, 0, 0], ["Sn", "2d", "1/3", "2/3", 0.4375], ["F", "6i", 0.1864, 0.8136, 0.7298]], "relaxed_in": "r²SCAN+rVV10", "starting_structure": "a calculated one from the Alexandria database"}, "values": {"sites": {"Sn1": {"Vzz_1e21_V_per_m2": 3.4, "asymmetry": 0.0}, "Sn2": {"Vzz_1e21_V_per_m2": -23.1, "asymmetry": 0.0}, "F": {"Vzz_1e21_V_per_m2": 9.69, "asymmetry": 0.22, "Vzz_axis": "towards a neighbouring Sn"}}}, "ground_state": {"method": "r²SCAN+rVV10", "program": "dft", "energy_above_hull_meV_per_atom": 111, "magnetic_order": "none"}, "notes_on_the_results": {"notes": ["By Löwdin's projections, F's p orbital along the axis of Vzz holds 1.76 electrons, and the two across it 1.93 each on average. These counts move charge from anions to cations, so they compare only between sites with like neighbours, and to about 0.03 electron. In our tests an imbalance of under 0.2 electron followed the gradient poorly.", "The remaining notes are on the crystal's structure and ground state.", "The crystal lies 111 meV per atom above another structure of this formula, one from our own calculations in space group Pbcn.", "Another structure of this formula, a measured one (COD 1523455) in space group C2/c, lies 106 meV per atom below the crystal."]}, "run_times": {"this_property": ["r²SCAN+rVV10 single point with electric field gradients (9 atoms, 252 k-points): 17 s on 4 vCPUs (Intel Xeon).", "r²SCAN+rVV10 single point (9 atoms, 252 k-points): 23 s on 4 vCPUs (Intel Xeon).", "Together these used 2.7 vCPU-minutes."]}}